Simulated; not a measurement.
{"formula": "Ca2P2O7·2H2O", "space_group": "P-1", "property": "electric field gradients and quadrupole couplings", "method": {"name": "r²SCAN", "program": "dft", "known_error": "In our tests on 74 crystals, 83 quadrupole couplings of various elements lay typically 10% from the measured ones, and within 25% four times in five, though small ones can be far off."}, "notes": ["The gradients are for atoms at rest. Vzz is the tensor's principal value of largest size. A coupling is the size of eQVzz/h, for the isotope's tabulated quadrupole moment Q (Stone, IAEA, INDC(NDS)-0833, 2021). A site's number counts its element's sites in the structure's order.", "Our tests had no ²H. Where water or a CH₃, NH₃ or NH₄ group turns, a measured coupling is an average, and can be far smaller.", "The remaining notes are on the crystal's structure and ground state.", "The gap in r²SCAN is typically 20 to 30% too narrow, by our tests."], "caution": "Some of these results are doubtful; see the notes after them.", "values": {"sites": {"Ca1": {"Vzz_1e21_V_per_m2": 2.91, "asymmetry": 0.34, "isotope": "43Ca", "quadrupole_coupling_size_MHz": 2.87, "highest_NQR_line_MHz": 0.608}, "Ca2": {"Vzz_1e21_V_per_m2": 2.43, "asymmetry": 0.87, "isotope": "43Ca", "quadrupole_coupling_size_MHz": 2.39, "highest_NQR_line_MHz": 0.471}, "H1": {"Vzz_1e21_V_per_m2": 3.11, "asymmetry": 0.1, "isotope": "2H", "quadrupole_coupling_size_MHz": 0.215, "highest_NQR_line_MHz": 0.166}, "H2": {"Vzz_1e21_V_per_m2": 3.48, "asymmetry": 0.1, "isotope": "2H", "quadrupole_coupling_size_MHz": 0.24, "highest_NQR_line_MHz": 0.186}, "H3": {"Vzz_1e21_V_per_m2": 3.4, "asymmetry": 0.1, "isotope": "2H", "quadrupole_coupling_size_MHz": 0.235, "highest_NQR_line_MHz": 0.182}, "H4": {"Vzz_1e21_V_per_m2": 3.35, "asymmetry": 0.13, "isotope": "2H", "quadrupole_coupling_size_MHz": 0.231, "highest_NQR_line_MHz": 0.181}, "P1": {"Vzz_1e21_V_per_m2": 5.45, "asymmetry": 0.53}, "P2": {"Vzz_1e21_V_per_m2": 5.72, "asymmetry": 0.06}, "O1": {"Vzz_1e21_V_per_m2": 8.02, "asymmetry": 0.18, "Vzz_axis": "towards a neighbouring P", "isotope": "17O", "quadrupole_coupling_size_MHz": 4.97, "highest_NQR_line_MHz": 1.48}, "O2": {"Vzz_1e21_V_per_m2": -11.7, "asymmetry": 0.94, "Vzz_axis": "at 90° to the line to its nearest atom, an H", "isotope": "17O", "quadrupole_coupling_size_MHz": 7.24, "highest_NQR_line_MHz": 1.93}, "O3": {"Vzz_1e21_V_per_m2": 8.28, "asymmetry": 0.14, "Vzz_axis": "towards a neighbouring P", "isotope": "17O", "quadrupole_coupling_size_MHz": 5.13, "highest_NQR_line_MHz": 1.53}, "O4": {"Vzz_1e21_V_per_m2": -12.5, "asymmetry": 0.85, "Vzz_axis": "at 89° to the line to its nearest atom, an H", "isotope": "17O", "quadrupole_coupling_size_MHz": 7.75, "highest_NQR_line_MHz": 2.1}, "O5": {"Vzz_1e21_V_per_m2": 8.13, "asymmetry": 0.35, "Vzz_axis": "towards a neighbouring P", "isotope": "17O", "quadrupole_coupling_size_MHz": 5.03, "highest_NQR_line_MHz": 1.47}, "O6": {"Vzz_1e21_V_per_m2": 12.2, "asymmetry": 0.61, "Vzz_axis": "at 28° to its shortest bond (to P)", "isotope": "17O", "quadrupole_coupling_size_MHz": 7.54, "highest_NQR_line_MHz": 2.13}, "O7": {"Vzz_1e21_V_per_m2": 7.66, "asymmetry": 0.32, "Vzz_axis": "towards a neighbouring P", "isotope": "17O", "quadrupole_coupling_size_MHz": 4.74, "highest_NQR_line_MHz": 1.4}, "O8": {"Vzz_1e21_V_per_m2": 8.0, "asymmetry": 0.12, "Vzz_axis": "towards a neighbouring P", "isotope": "17O", "quadrupole_coupling_size_MHz": 4.95, "highest_NQR_line_MHz": 1.48}, "O9": {"Vzz_1e21_V_per_m2": 8.5, "asymmetry": 0.37, "Vzz_axis": "towards a neighbouring P", "isotope": "17O", "quadrupole_coupling_size_MHz": 5.26, "highest_NQR_line_MHz": 1.54}}}, "structure": {"cell": {"a": 6.679, "b": 7.322, "c": 8.213, "alpha": 85.09, "beta": 77.26, "gamma": 72.56}, "sites": [["Ca", "2i", 0.1905, 0.2523, 0.0057], ["Ca", "2i", 0.2384, 0.6404, 0.2565], ["H", "2i", 0.1646, 0.2729, 0.5224], ["H", "2i", 0.1919, 0.0893, 0.6356], ["H", "2i", 0.1735, 0.0533, 0.3544], ["H", "2i", 0.3995, 0.9863, 0.2432], ["P", "2i", 0.2406, 0.5078, 0.6864], ["P", "2i", 0.3334, 0.7879, 0.8534], ["O", "2i", 0.0222, 0.5118, 0.7992], ["O", "2i", 0.101, 0.1673, 0.5615], ["O", "2i", 0.1588, 0.7605, -0.0008], ["O", "2i", 0.2483, 0.9996, 0.2444], ["O", "2i", 0.248, 0.4783, 0.5061], ["O", "2i", 0.2762, 0.7165, 0.6919], ["O", "2i", 0.3221, 0.9975, 0.8152], ["O", "2i", 0.4108, 0.3627, 0.7637], ["O", "2i", 0.4427, 0.3306, 0.1296]], "relaxed_in": "r²SCAN", "starting_structure": "a measured one from the Crystallography Open Database"}, "ground_state": {"method": "r²SCAN", "program": "dft", "energy_above_hull_meV_per_atom": 6, "magnetic_order": "none"}, "notes_on_the_results": {"notes": ["By Löwdin's projections, O2's p orbital along the axis of Vzz holds 1.89 electrons, and the two across it 1.58 each on average; O4's p orbital along the axis of Vzz holds 1.90 electrons, and the two across it 1.58 each on average; O6's p orbital along the axis of Vzz holds 1.48 electrons, and the two across it 1.80 each on average. These counts move charge from anions to cations, so they compare only between sites with like neighbours, and to about 0.03 electron. In our tests such counts followed large changes of a gradient, but not always those of about 10%.", "Where the asymmetry is near 1, Vzz's sign and axis say little."]}, "run_times": {"this_property": ["r²SCAN single point with electric field gradients (34 atoms, 120 k-points): 11 s on 16 vCPUs (AMD EPYC).", "r²SCAN single point (34 atoms, 120 k-points): 31 s on 16 vCPUs (AMD EPYC).", "Together these used 11 vCPU-minutes."]}}